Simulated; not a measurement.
{"formula": "Li2PtF6", "space_group": "P4_2/mnm", "property": "elastic stiffness", "method": {"name": "r²SCAN, from the stresses under strains of about 1% with the atoms relaxed, at 0 K", "program": "dft", "known_error": "In our tests of r²SCAN on semiconductors and insulators without moments, the bulk modulus was typically 6% from the measured one (167 crystals), and the shear modulus 4%, mostly too high (57)."}, "notes": ["The constants are the independent ones, in Voigt's notation, with x along a and y in the plane of a and b.", "The first three moduli are a polycrystal's, as Hill's means of Reuss's and Voigt's bounds, and they give the sound speeds and the Debye temperature. The hydrostatic bulk modulus is a single crystal's, in the limit of zero pressure. The minimum conductivity is Cahill's estimate of what vibrations alone would carry in the same solid fully disordered, at high temperature, and isn't the crystal's.", "An elastically stable crystal can still have unstable vibrations.", "The values leave out spin–orbit coupling.", "The remaining notes are on the crystal's structure and ground state.", "In our tests on compounds of Rh, Ir, Pd, Pt or Au with oxygen or a halogen, the gap in r²SCAN was typically 30 to 50% narrower than HSE06's, which may itself be too wide.", "With spin–orbit coupling a gap in r²SCAN is usually too narrow, so it needn't be nearer the real one than the gap without."], "caution": "Some of these results are doubtful; see the notes after them.", "values": {"bulk_modulus_GPa": 56.9, "shear_modulus_GPa": 27.1, "young_modulus_GPa": 70.2, "poisson_ratio": 0.29, "elastically_stable": true, "elastic_constants_GPa": {"C11": 76.7, "C12": 57.5, "C13": 33.3, "C33": 111, "C44": 31.3, "C66": 46.7}, "density_g_per_cm3": 5.5, "hydrostatic_bulk_modulus_GPa": 56.9, "bulk_modulus_bounds_GPa": [56.9, 56.9], "shear_modulus_bounds_GPa": [23.0, 31.2], "universal_anisotropy_index": 1.8, "bulk_over_shear_modulus": 2.1, "young_moduli_along_x_y_z_GPa": [32.9, 32.9, 94.1], "linear_compressibilities_along_x_y_z_per_TPa": [6.12, 6.12, 5.35], "longitudinal_sound_speed_km_per_s": 4.11, "transverse_sound_speed_km_per_s": 2.22, "mean_sound_speed_km_per_s": 2.48, "debye_temperature_K": 333, "minimum_lattice_thermal_conductivity_W_per_m_K": 0.97}, "measured": ["Measured on Li2PtF6 (Na2SnF6 type, P21/c): density 5.41 g/cm³ (X-ray).", "Measured on Li2PtF6 (Na2SnF6 type, P21/c): density 5.33 g/cm³ (direct density measurement)."], "structure": {"cell": {"a": 4.625, "c": 9.115}, "sites": [["Li", "4e", 0, 0, 0.3366], ["Pt", "2a", 0, 0, 0], ["F", "4f", 0.2973, 0.2973, 0], ["F", "8j", 0.3063, 0.3063, 0.3379]], "relaxed_in": "r²SCAN", "starting_structure": "a measured one from the Crystallography Open Database"}, "ground_state": {"method": "r²SCAN", "program": "dft", "energy_above_hull_meV_per_atom": 0, "magnetic_order": "none"}, "notes_on_the_results": {"notes": ["The crystal is so anisotropic that its polycrystal's shear modulus, and what follows from that, is only a rough guide."]}, "run_times": {"this_property": ["r²SCAN relaxation in a fixed cell for the elastic constants, 5 runs (18 atoms, 100 k-points): from 6 s (1 step) to 14 s (5 steps) on 16 vCPUs (AMD EPYC), summing to 56 s."]}}